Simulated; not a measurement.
{"formula": "Cu4Au4Ge", "space_group": "I4/mmm", "property": "relaxed structure and formation energy", "method": {"name": "r²SCAN", "program": "dft", "known_error": "On alloys and other crystals with few anions or none in our tests, it missed measured formation enthalpies by 0.05 eV per atom and volumes by 1.5% on average. Its competing phases and elements may have used any of our builds. Put on one zero, their energies agreed within 0.13 meV per atom in nine of ten, but about one magnetic run in fifty ended in another state."}, "notes": ["A learned potential took the relaxation's first steps, and DFT finished it. No distortion of lower symmetry was looked for, except any that an order of spins or orbitals brings, so the crystal may be unstable against one.", "The values with spin–orbit coupling rest on a further run, with no atom moved. All the others leave it out.", "The hull is built from a list of measured and predicted phases of these elements, in the same method. Most of those were relaxed by a learned potential and then loosely by DFT, which in a few left the potential's cell as it was.", "In our tests the cohesive energies of 22 transition metals missed by 0.4 eV per atom on average, and a compound carries its elements' errors in proportion.", "The states at the Fermi level are averaged over about 0.1 eV.", "The formation energy is relative to fcc Cu, fcc Au and diamond Ge.", "Our list of phases has no other structure of this formula, so none was compared."], "structure": {"cell": {"a": 8.514, "c": 3.72}, "sites": [["Cu", "8i", 0.3519, 0, 0], ["Au", "8h", 0.3326, 0.3326, 0], ["Ge", "2a", 0, 0, 0]], "relaxed_in": "r²SCAN", "before_relaxation": {"source": "a calculated one from the Alexandria database", "space_group": "I4/mmm", "cell": {"a": 8.685, "c": 3.713}, "sites": [["Cu", "8i", 0.3515, 0, 0], ["Au", "8h", 0.333, 0.333, 0], ["Ge", "2a", 0, 0, 0]]}}, "values": {"formation_energy_eV_per_atom": 0.061, "energy_above_hull_meV_per_atom": 110, "cohesive_energy_eV_per_atom": 3.62, "band_gap_eV": 0.0, "states_at_fermi_level_per_eV_per_atom": 0.28, "unenhanced_sommerfeld_coefficient_mJ_per_K2_per_mol_of_atoms": 0.66, "density_g_per_cm3": 13.73, "volume_Å3_per_atom": 14.98, "magnetic_order": "none", "formation_energy_with_spin_orbit_eV_per_atom": 0.053, "band_gap_with_spin_orbit_eV": 0.0, "states_at_fermi_level_with_spin_orbit_per_eV_per_atom": 0.29, "dimensions_of_bonding": 3, "is_polar": false, "nearest_neighbours_Å": {"Cu–Cu": 2.52, "Au–Au": 2.72, "Au–Ge": 2.74}, "neighbours": {"Cu": "5 Cu (1 at 2.52 and 4 at 2.58 Å), 6 Au (4 at 2.82 and 2 at 2.84 Å) and 1 Ge at 3.00 Å [cuboctahedron]", "Au": "4 Au (2 at 2.72 and 2 at 2.85 Å), 2 Ge at 2.74 Å and 6 Cu (4 at 2.82 and 2 at 2.84 Å) [cuboctahedron]", "Ge": "8 Au at 2.74 Å and 4 Cu at 3.00 Å [cuboctahedron]"}, "shortest_distances_of_other_pairs_Å": {"Ge–Ge": 3.72}, "lowest_mixture_of_other_formulas": [{"formula": "CuAu", "space_group": "P4/mmm", "share_of_atoms": 0.889, "formation_energy_eV_per_atom": -0.055, "structure_is_from": "the Materials Project"}, {"formula": "Ge", "share_of_atoms": 0.111}], "energy_above_that_mixture_meV_per_atom": 110}, "notes_on_the_results": {"notes": ["No lower state came from starting with parallel spins."]}, "run_times": {"relaxation_and_ground_state": ["The learned potential PET-MAD, first guess at the structure, which DFT may not use (9 atoms): 16 s on 4 vCPUs (Intel Xeon).", "r²SCAN single point, 5 runs (9 atoms): from 7 s (81 k-points, spin-polarised) to 23 s (648 k-points) on 4 vCPUs, summing to 80 s.", "r²SCAN relaxation (9 atoms, 320 k-points, 5 steps): 14 s on 4 vCPUs (AMD EPYC).", "r²SCAN single point with band energies (9 atoms, 375 k-points, bands at 159 k-points): 13 s on 16 vCPUs (AMD EPYC).", "r²SCAN single point with density of states (9 atoms, 192 k-points, 1,536-point k-mesh for the density of states): 15 s on 4 vCPUs (AMD EPYC).", "r²SCAN+SOC single point with density of states (9 atoms, 192 k-points, 1,536-point k-mesh for the density of states): 26 s on 16 vCPUs (Intel Xeon).", "Together these used 19 vCPU-minutes."]}}